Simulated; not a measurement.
{"subject": "Diffusion of one Mo adatom on Al(111) with Si in a quarter of its top layer", "series": ["Adatoms on Al(111) with Si in a quarter of its top layer, in which the adatom changes", "Mo adatoms on Al(111), with a solute in a quarter of its top layer, in which the solute changes"], "substrate": "The cell has Al₆₀Si₄ and one adatom, in 11.28 × 11.28 Å at 60°, and is 22.4 Å high. It was cut from the fcc crystal (a = 3.990 Å in r²SCAN+rVV10), with close-packed rows along x, and its lowest 32 atoms are held. The added element's arrangement is a chosen model, p(2×2), and wasn't compared with others, such as mixed, clustered or misfitted ones. The clean slab was relaxed in each semilocal method, also from one random shake, which found nothing lower by over 0.02 eV. No other reconstruction was tried, whatever the real face does.", "method": {"r²SCAN+rVV10": "Plane-wave PAW in the DFT code, with a cutoff of 450 eV (the middle of a smooth one), 3 × 3 k-points centred on Γ, Gaussian smearing of 0.15 eV extrapolated to zero, and a dipole correction. Spin is collinear, with a free moment. Each site and saddle is converged to 0.03 eV/Å on DFT's own forces, and each saddle's DFT curvature along its path is negative or nearly zero, unless a doubt says otherwise. Forces had an SCF tolerance of 1e-6 eV an atom, which is looser than the default. Each energy had the default, and the program's search for lower electronic states.", "PBEsol": "Converged in the same way at its own lattice constant (+0.6%), with a cutoff of 420 eV. r²SCAN+rVV10's points didn't give its barriers, so it had a search of its own, from those paths.", "RPBE": "Converged in the same way at its own lattice constant (+1.9%), with a cutoff of 420 eV. Its points began at r²SCAN+rVV10's, and it had no search of its own for other sites or paths.", "search": "The learned potential PET-MAD-S v1.6.0 and then PET-OMat-S v1.0.0, corrected to this case's 43 r²SCAN+rVV10 points, proposed the structures. From 9 unlike places it found 5 sites and traced 7 paths between sites, and 2 exchanges with one surface atom, of which DFT followed the lowest if it came within about 0.6 eV of the hops. Every energy here is DFT's, but which sites a saddle joins, and the stability of each point in other directions, rest on that corrected potential.", "left_out": "The energies have no zero-point or thermal part, and no spin–orbit coupling. The cell is neutral, and the surface has no defects but those named."}, "known_errors": ["No measurement on a strained, capped, alloyed or partly covered metal was compared. Against 87 measured barriers on flat faces, mostly of metals, r²SCAN+rVV10's median error is 26% (0.08 eV), more often too high than too low, which misses our mark of 20%. Between cases that share an adatom or a substrate and differ by over 0.1 eV, it has the right order in 169 of 186 pairs, with a mean error of 47% of the mean difference. The measurements have errors too, and those of different laboratories sometimes differ severalfold. On the 67 that all three have, the median errors are 25% in r²SCAN+rVV10, 26% in PBEsol and 19% in RPBE.", "Against 26 measured adsorption energies of metal atoms, nearly all on metals, r²SCAN+rVV10's median error is 26% (0.53 eV; always guessing the measured median gives 15%), and it binds too strongly in 21. That misses our mark of 10%.", "A harder search from other starts, begun on another potential, was made for 24 random cases of this sort. It changed none of 31 barriers by over 0.03 eV, and 2 more had a value in only one of the searches. Rearranged structures are only met by chance, and it met one over 0.1 eV below the usual search's lowest in 1 of those cases. In one its lowest site was 1.6 eV (20%) higher.", "In 15 random cases on flat metals, two more layers with a finer k-mesh and more vacuum changed barriers by a mean of 0.01 eV (2% of their mean size) and at most 0.03 eV, and adsorption energies by a mean of 0.04 eV (1% or less of their mean size) and at most 0.14 eV. In 1 case the larger cell gave no barrier. In one more the two cells' lowest sites were unlike structures, 2.8 eV apart.", "In 11 random cases on flat metals, a wider cell changed barriers by a mean of 0.01 eV (3% of their mean size) and at most 0.07 eV, and adsorption energies by a mean of 0.04 eV (1% of their mean size) and at most 0.11 eV. In one more the two cells' lowest sites were unlike structures, 1.1 eV apart."], "meanings": "An adsorption energy is from the clean slab and the free atom, and is negative where the atom binds. A barrier for hopping is the highest saddle on the lowest route that was found from the adatom's lowest site to a copy of it, less that site's energy. A structure counts as rearranged, and not as a site, if an atom of the slab has left its place, or if the adatom lies over 2 Å below where it would touch the slab from above (by covalent radii). In an exchange the adatom takes a surface atom's place, and that atom becomes the adatom. Its barrier also counts from the lowest site.", "doubts": ["Some of these results are doubtful; see the notes after them."], "energies_eV": {"barrier for hopping, in the easiest direction": {"r²SCAN+rVV10": 1.135, "PBEsol": 1.271, "RPBE": 1.485}, "barrier for exchange with a surface atom": {"r²SCAN+rVV10": 0.17, "PBEsol": 0.171, "RPBE": 0.099}, "adsorption energy": {"r²SCAN+rVV10": -3.663, "PBEsol": -5.028, "RPBE": -3.966}, "energy after an exchange, from the adatom's lowest site": {"r²SCAN+rVV10": -1.732}}, "not_found": ["The adsorption energy in the rearranged structure isn't given in r²SCAN+rVV10, as a structure that it uses has a whole endless row of the surface slid along, which only so small a cell allows."], "agreement_between_methods": ["The barrier for hopping spans 0.350 eV among these 3 methods, or 27% of their mean size.", "The adsorption energy spans 1.365 eV among these 3 methods, or 32% of their mean size.", "Of the easiest hop and exchange, exchange is lower in r²SCAN+rVV10, PBEsol and RPBE.", "They agree on the sign of each energy that more than one of them gives."], "rates_per_second": {"about": "At 25, 100, 250 and 400 °C, for crossing one copy of that saddle from the site that its barrier counts from, by transition-state theory with no tunnelling or recrossing. Every method takes r²SCAN+rVV10's prefactors, which treat the adatom alone, on a held slab, as a quantum harmonic oscillator. The prefactors haven't been checked against measurements, and an error of 0.1 eV in a barrier changes a rate 49-fold at 25 °C and 5.6-fold at 400 °C.", "hopping, in the easiest direction": {"prefactor": "1.1e13, 1.1e13, 1.0e13, 1.0e13 (from vibrations of 4.6, 5.0 and 6.3 THz at the site, and 3.6 and 4.1 THz across the saddle)", "r²SCAN+rVV10": "7.1e-7, 5.0e-3, 1.2e2, 3.3e4", "PBEsol": "3.5e-9, 7.2e-5, 5.9e0, 3.1e3", "RPBE": "8.6e-13, 9.3e-8, 5.1e-2, 7.8e1", "fastest_over_slowest": "8.2e5, 5.3e4, 2.4e3, 4.2e2"}, "exchange with a surface atom": {"prefactor": "1.1e13, 1.1e13, 1.0e13, 1.0e13 (assumed to be that for hopping in the easiest direction, so these rates may be tenfold off or more)", "note": "The barrier is under 3 kT from 250 °C in RPBE, and from 400 °C in r²SCAN+rVV10 and PBEsol. The motion is then no longer by separate hops, and the rate is only a scale.", "r²SCAN+rVV10": "1.4e10, 5.3e10, 2.4e11, 5.5e11", "PBEsol": "1.4e10, 5.2e10, 2.3e11, 5.4e11", "RPBE": "2.3e11, 4.9e11, 1.2e12, 1.9e12", "fastest_over_slowest": "16, 9.4, 4.9, 3.5"}}, "routes_in_r²SCAN+rVV10": {"barrier for hopping, in the easiest direction": "Routes of this height span the whole plane. On the corrected potential one of them has 6 moves, of 1.0, 1.3, 1.1, 1.1, 1.3 and 1.0 Å, and advances by (2.8, -4.9) Å.", "barrier for exchange with a surface atom": "On the corrected potential the Si atom that is pushed out ends 1.9 Å from where the adatom was."}, "sites_and_saddles_in_r²SCAN+rVV10": {"lowest site": {"nearest_neighbours_A": "1 Si at 2.31, 2 Al at 2.49, 2 Al at 2.77, 1 Al at 2.81", "height_over_the_clean_slab's_outermost_atom_A": 1.17, "most_displaced_atom_of_the_slab": "Al, by 0.71 Å", "adatom's_Hirshfeld_moment_muB": 0.97, "cell's_moment_muB": 1.02, "change_in_the_work_function_eV": -0.19, "atoms_around_the_adatom_A": "Mo 0.00 0.00 0.00; Si 1.60 0.92 -1.40; Al -0.73 -2.21 -0.89; Al -2.28 0.48 -0.89; Al 2.00 -1.65 -0.99; Al -0.43 2.56 -0.99; Al -0.38 -0.22 -2.77"}, "saddle of the hop": {"energy_over_the_lowest_site_eV": 1.135, "place": "0.4 Å from a bridge", "nearest_neighbours_A": "2 Al at 2.53, 1 Al at 2.64", "height_over_the_clean_slab's_outermost_atom_A": 1.9, "most_displaced_atom_of_the_slab": "Al, by 0.19 Å", "adatom's_Hirshfeld_moment_muB": 3.23, "cell's_moment_muB": 3.15, "change_in_the_work_function_eV": -0.4, "adatom's_rough_share_of_the_motion_along_the_path": 0.55, "atoms_around_the_adatom_A": "Mo 0.00 0.00 0.00; Al 1.14 1.16 -1.94; Al -0.43 -1.57 -1.94; Al -1.74 1.01 -1.71; Si 2.41 -1.39 -1.95; Si -0.37 3.56 -2.06; Si -3.27 -1.46 -2.06"}, "saddle of the exchange": {"energy_over_the_lowest_site_eV": 0.17, "nearest_neighbours_A": "1 Si at 2.30, 2 Al at 2.49, 1 Al at 2.66, 1 Al at 2.77, 1 Al at 2.80", "height_over_the_clean_slab's_outermost_atom_A": 1.25, "most_displaced_atom_of_the_slab": "Si, by 1.14 Å, with its neighbours 1 Mo at 2.30 Å", "adatom's_Hirshfeld_moment_muB": 0.68, "cell's_moment_muB": 0.7, "change_in_the_work_function_eV": -0.11, "adatom's_rough_share_of_the_motion_along_the_path": 0.0, "atoms_around_the_adatom_A": "Mo 0.00 0.00 0.00; Si 1.90 1.10 -0.68; Al -2.15 0.68 -1.03; Al -0.56 -2.23 -0.95; Al -0.09 -0.11 -2.66; Al 2.09 -1.49 -1.03; Al -0.20 2.58 -1.05; Al -3.33 -1.93 -1.22"}, "end of the exchange": {"energy_over_the_lowest_site_eV": -1.732, "place": "in the place of the atom that it pushed out", "nearest_neighbours_A": "1 Si at 2.42, 1 Al at 2.52, 1 Al at 2.53, 2 Al at 2.55, 1 Al at 2.68, 1 Al at 2.69, 2 Al at 2.82", "height_over_the_clean_slab's_outermost_atom_A": -0.4, "most_displaced_atom_of_the_slab": "Si, by 1.54 Å, with its neighbours 1 Mo at 2.42, 1 Al at 2.46, 1 Al at 2.47 Å", "adatom's_Hirshfeld_moment_muB": 0.0, "change_in_the_work_function_eV": 0.04, "atoms_around_the_adatom_A": "Mo 0.00 0.00 0.00; Si 1.69 -1.02 1.40; Al 0.88 1.18 -2.05; Al -2.38 -0.33 0.80; Al -0.63 -1.41 -2.03; Al -0.81 2.31 0.72; Al -0.46 -2.61 0.41; Al 2.05 1.71 0.35; Al 2.09 -1.28 -1.39; Al -1.95 1.06 -1.74; Al 3.99 -0.54 0.63; Al -0.65 3.62 -1.88; Al 2.56 -3.21 0.68; Al -3.47 -1.37 -1.91"}, "other site 1": {"energy_over_the_lowest_site_eV": 1.103, "place": "an hcp hollow (above an atom of the second layer)", "nearest_neighbours_A": "3 Al at 2.58", "height_over_the_clean_slab's_outermost_atom_A": 1.97, "most_displaced_atom_of_the_slab": "Al, by 0.10 Å", "adatom's_Hirshfeld_moment_muB": 3.32, "cell's_moment_muB": 3.2, "change_in_the_work_function_eV": -0.44, "atoms_around_the_adatom_A": "Mo 0.00 0.00 0.00; Al 1.48 0.85 -1.93; Al -1.48 0.85 -1.93; Al 0.00 -1.71 -1.92; Si 0.00 3.32 -2.12; Si -2.88 -1.66 -2.12; Si 2.88 -1.66 -2.12"}, "rearranged structure": {"energy_over_the_lowest_site_eV": -0.322, "nearest_neighbours_A": "1 Si at 2.39, 1 Si at 2.40, 1 Al at 2.53, 1 Al at 2.58, 1 Al at 2.61, 1 Al at 2.71", "height_over_the_clean_slab's_outermost_atom_A": 1.16, "most_displaced_atom_of_the_slab": "Si, by 3.29 Å, with its neighbours 1 Mo at 2.40, 1 Al at 2.46 Å", "adatom's_Hirshfeld_moment_muB": 0.67, "cell's_moment_muB": 0.78, "change_in_the_work_function_eV": 0.11, "atoms_around_the_adatom_A": "Mo 0.00 0.00 0.00; Si -0.44 -2.05 -1.14; Si 1.98 1.33 0.22; Al -2.23 0.78 -0.91; Al -0.08 2.38 -1.00; Al 2.11 -1.10 -1.06; Al -0.21 0.10 -2.70"}}, "in_the_other_searches": {"PBEsol": {"lowest site": {"nearest_neighbours_A": "1 Si at 2.32, 2 Al at 2.49, 2 Al at 2.71, 1 Al at 2.72", "size_of_the_adatom's_moment_muB": 0.0}, "saddle of the easiest hop": {"nearest_neighbours_A": "1 Al at 2.39, 1 Si at 2.40, 1 Al at 2.45, 1 Al at 2.51", "size_of_the_adatom's_moment_muB": 0.0}}}, "clean_surface": {"work_function_eV": {"r²SCAN+rVV10": 4.18, "PBEsol": 4.13, "RPBE": 3.98}}, "free_atom": {"moment_muB": {"r²SCAN+rVV10": 6.0, "PBEsol": 6.0, "RPBE": 6.0}}, "notes_on_the_results": {"doubts": ["The search met a structure in which the atom has gone beneath the surface, or displaced or reacted with its atoms, and which is 0.32 eV lower in r²SCAN+rVV10 and 1.71 eV lower in PBEsol. So any barriers are those of a metastable adatom, and the barrier to that structure, which wasn't calculated, may be lower.", "At the rearranged structure an atom far from the adatom has moved by 0.6 Å, so its energy probably depends on the cell's size."]}, "run_times": ["r²SCAN+rVV10 relaxation of a bulk metal in the DFT code (1 atoms): 7 s on 8 vCPUs (AMD EPYC).", "r²SCAN+rVV10 relaxation of a clean slab (64 atoms): 75 s on 16 vCPUs (AMD EPYC).", "search for sites and paths on the learned potential PET-MAD-S v1.6.0 (65 atoms): 1,248 s on 8 vCPUs (AMD EPYC).", "r²SCAN+rVV10 single points that steer the search in the DFT code, 13 runs (65 atoms): 12 to 18 s each on one H100.", "search for sites and paths on the learned potential PET-OMat-S v1.0.0, corrected to the DFT points so far, 11 runs (65 atoms): 280 to 751 s each on 8 vCPUs (AMD EPYC).", "r²SCAN+rVV10 points that settle a minimum, and its search for lower states, in the DFT code, 4 runs (65 atoms): 21 to 26 s each on one H100.", "r²SCAN+rVV10 points that settle a saddle, and its search for lower states, in the DFT code, 3 runs (65 atoms): 27 to 32 s each on one H100.", "r²SCAN+rVV10 single point of a clean slab, with the search for lower states, in the DFT code (64 atoms): 114 s on 16 vCPUs (Intel Xeon).", "r²SCAN+rVV10 states of a free atom in the DFT code (1 atoms): 25 s on 8 vCPUs (AMD EPYC).", "r²SCAN+rVV10 single points for the adatom's vibrations in the DFT code, 2 runs (65 atoms): 21 to 30 s each on one H100.", "PBEsol relaxation of a bulk metal in the DFT code (1 atoms): 5 s on 8 vCPUs (AMD EPYC).", "PBEsol relaxation of a clean slab, 2 runs (64 atoms): 8 to 46 s each on 16 vCPUs (AMD EPYC).", "PBEsol single point of a clean slab, with the search for lower states, in the DFT code (64 atoms): 115 s on 16 vCPUs (Intel Xeon).", "PBEsol states of a free atom in the DFT code (1 atoms): 10 s on 8 vCPUs (AMD EPYC).", "PBEsol points that settle a minimum, and its search for lower states, in the DFT code, 2 runs (65 atoms): 22 to 33 s each on one H100.", "PBEsol points that settle a saddle, and its search for lower states, in the DFT code, 4 runs (65 atoms): 26 to 70 s each on one H100.", "PBEsol single points that steer the search in the DFT code, 11 runs (65 atoms): 11 to 17 s each on one H100.", "RPBE relaxation of a bulk metal in the DFT code (1 atoms): 6 s on 8 vCPUs (AMD EPYC).", "RPBE relaxation of a clean slab, 2 runs (64 atoms): 19 to 158 s each on 16 vCPUs (Intel Xeon).", "RPBE single point of a clean slab, with the search for lower states, in the DFT code (64 atoms): 140 s on 16 vCPUs (Intel Xeon).", "RPBE states of a free atom in the DFT code (1 atoms): 9 s on 8 vCPUs (AMD EPYC).", "RPBE points that settle a minimum, and its search for lower states, in the DFT code, 2 runs (65 atoms): 32 to 33 s each on one H100.", "RPBE points that settle a saddle, and its search for lower states, in the DFT code, 3 runs (65 atoms): 36 to 50 s each on one H100."]}